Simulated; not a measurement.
{"formula": "Ti4V2N3S3", "space_group": "C2/c", "property": "relaxed structure and formation energy", "method": {"name": "r²SCAN", "program": "dft", "known_error": "On magnetic metals in our tests, it missed measured formation enthalpies by 0.08 eV per atom and volumes by 2% on average. Its competing phases and elements may have used any of our builds. Put on one zero, their energies agreed within 0.13 meV per atom in nine of ten, but about one magnetic run in fifty ended in another state."}, "notes": ["A learned potential took the relaxation's first steps, and DFT finished it. No distortion of lower symmetry was looked for, except any that an order of spins or orbitals brings, so the crystal may be unstable against one.", "The hull is built from a list of measured and predicted phases of these elements, in the same method. Most of those were relaxed by a learned potential and then loosely by DFT, which in a few left the potential's cell as it was.", "In our tests the cohesive energies of 22 transition metals missed by 0.4 eV per atom on average, and a compound carries its elements' errors in proportion.", "The states at the Fermi level are averaged over about 0.1 eV.", "A label such as Ti1 counts that element's sites, in the structure's order.", "Our list of phases has no other structure of this formula, so none was compared.", "r²SCAN can give a metal moments that are too large, or that the real one lacks, and can choose the wrong order."], "structure": {"cell": {"a": 9.557, "b": 5.53, "c": 11.328, "beta": 106.31}, "sites": [["Ti", "8f", 0.1166, 0.0941, 0.0948], ["Ti", "8f", 0.2228, 0.0776, 0.405], ["V", "8f", 0.0468, 0.4236, 0.9064], ["N", "4c", 0.25, 0.25, 0], ["N", "8f", 0.0857, 0.2407, 0.5005], ["S", "4e", 0, 0.9087, 0.25], ["S", "8f", 0.1634, 0.4195, 0.2506]], "relaxed_in": "r²SCAN", "before_relaxation": {"source": "a calculated one from the Open Quantum Materials Database", "space_group": "C2/c", "cell": {"a": 9.51, "b": 5.505, "c": 11.304, "beta": 106.17}, "sites": [["Ti", "8f", 0.1157, 0.0915, 0.0963], ["Ti", "8f", 0.2218, 0.0783, 0.4038], ["V", "8f", 0.0496, 0.4225, 0.9135], ["N", "4c", 0.25, 0.25, 0], ["N", "8f", 0.0854, 0.2439, 0.5001], ["S", "4e", 0, 0.9038, 0.25], ["S", "8f", 0.1606, 0.4219, 0.2506]]}}, "values": {"formation_energy_eV_per_atom": -1.553, "energy_above_hull_meV_per_atom": 134, "cohesive_energy_eV_per_atom": 5.83, "band_gap_eV": 0.0, "states_at_fermi_level_per_eV_per_atom": 0.45, "unenhanced_sommerfeld_coefficient_mJ_per_K2_per_mol_of_atoms": 1.07, "density_g_per_cm3": 4.99, "volume_Å3_per_atom": 11.97, "magnetic_order": "antiferromagnetic", "kind_of_order_is_decided_in_this_method": true, "net_moment_μB_per_formula_unit": 0.0, "dimensions_of_bonding": 3, "is_polar": false, "nearest_neighbours_Å": {"Ti–N": 2.07, "V–N": 2.12, "V–S": 2.44}, "neighbours": {"Ti1 and Ti2": "3 N at 2.07 to 2.12 Å, 3 S at 2.47 to 2.55 Å, 4 V (1 at 2.74 and 3 at 3.09 to 3.26 Å) and 6 Ti at 2.79 to 3.37 Å [TiN₃S₃ octahedron, angles 79 to 101°]", "V": "3 N (2 at 2.12 and 1 at 2.16 Å), 3 S (1 at 2.44, 1 at 2.49 and 1 at 2.50 Å), 1 V at 2.66 Å and 8 Ti (2 at 2.74 and 6 at 3.09 to 3.26 Å) [VN₃S₃ octahedron, angles 77 to 102°]", "N1": "4 Ti (2 at 2.07 and 2 at 2.09 Å) and 2 V at 2.16 Å", "N2": "4 Ti (1 at 2.09, 1 at 2.10 and 2 at 2.12 Å) and 2 V at 2.12 Å", "S1 and S2": "2 V at 2.44 to 2.50 Å and 4 Ti at 2.47 to 2.55 Å"}, "lowest_mixture_of_other_formulas": [{"formula": "TiN", "space_group": "Fm-3m", "share_of_atoms": 0.5, "formation_energy_eV_per_atom": -1.943, "structure_is_from": "the Materials Project"}, {"formula": "VS", "space_group": "P6_3/mmc", "share_of_atoms": 0.333, "formation_energy_eV_per_atom": -1.319, "structure_is_from": "the Materials Project"}, {"formula": "TiS", "space_group": "P-6m2", "share_of_atoms": 0.167, "formation_energy_eV_per_atom": -1.651, "structure_is_from": "the Materials Project"}], "energy_above_that_mixture_meV_per_atom": 134}, "notes_on_the_results": {"notes": ["Through its 3 N and 3 S, each Ti shares a face with 1 Ti, edges with 5 Ti and 4 V, and corners with 5 Ti (Ti–N/S–Ti 133 to 180°) and 4 V. Through its 3 N and 3 S, V shares a face with 1 V, edges with 8 Ti and 1 V, and corners with 8 Ti and 1 V (V–N–V 180°).", "The formation energy is relative to ω-Ti (lower in r²SCAN than its usual form), bcc V, N₂ molecules and orthorhombic S₈."]}, "run_times": {"relaxation_and_ground_state": ["The learned potential PET-OMat, first guess at the structure, which DFT may not use (24 atoms): 10 s on 4 vCPUs (AMD EPYC).", "r²SCAN single point, 23 runs: from 12 s (24 atoms, 147 k-points, spin-polarised, light settings) to 2.4 min (24 atoms, 192 k-points, spin-polarised, light settings) on 16 vCPUs, summing to 21 min.", "r²SCAN single point (24 atoms, 32 k-points, spin-polarised): 29 s on 4 vCPUs (Intel Xeon).", "r²SCAN relaxation, 5 runs (spin-polarised): from 46 s (48 atoms, 72 k-points, 7 steps) to 91 s (24 atoms, 144 k-points, 8 steps) on 16 vCPUs, summing to 6.2 min.", "r²SCAN single point with band energies (48 atoms, 168 k-points, bands at 133 k-points, spin-polarised): 5.5 min on 16 vCPUs (Intel Xeon).", "Together these used 8.8 vCPU-hours."]}}